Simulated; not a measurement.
{"formula": "CsPu(AsO4)2", "space_group": "P-3", "property": "magnetic ground state among collinear orders", "method": {"name": "r²SCAN", "program": "dft", "known_error": "On compounds of Ce, Yb and the actinides in our tests, it told rightly whether a magnet has a net moment or is an antiferromagnet in 29 of 41, and gave moments to 30 of 43 that have no magnetic order."}, "notes": ["The moments are spins alone, and a site's is that within a sphere whose radius is about 0.4 of its atom's shortest bond.", "The values with spin–orbit coupling rest on a further run, with no atom moved and the spins started along c. All the others leave it out. A small change in an actinide's spin doesn't show that the coupling matters little.", "A partly filled 5f shell has several states in r²SCAN, and a calculation can end in one that is up to 0.1 eV per atom above the lowest, with another gap and another ranking of the magnetic orders.", "The moments on plutonium are the spins alone, without the orbital moment, which opposes the spin and is usually as large or larger. The real moments on plutonium, and their order, may be quite different, or they may vanish.", "r²SCAN puts the filled 5f levels of plutonium too high and the empty ones too low, so the real gap may be much wider than r²SCAN's, as it was by 1.5 to 2 eV in our tests of three dioxides."], "caution": "Some of these results are doubtful; see the notes after them.", "values": {"magnetic_order": "ferromagnetic", "kind_of_order_is_decided_in_this_method": true, "net_moment_μB_per_formula_unit": 3.0, "magnetisation_T": 0.16, "site_moments_μB": {"Pu": 2.78}, "with_spin_orbit": {"sizes_of_spin_moments_μB": {"Pu": 2.58}, "net_spin_moment_μB_per_formula_unit": 2.84}, "without_it_on_the_same_k_points": {"sizes_of_spin_moments_μB": {"Pu": 2.78}, "net_spin_moment_μB_per_formula_unit": 3.0}, "list_of_orders": [{"order": "spins opposed in 2/3 of the Pu–Pu pairs at 5.26 Å and none at 9.43 Å", "energy_meV_per_magnetic_atom": -403}, {"order": "spins opposed in 2/3 of the Pu–Pu pairs at 5.26 Å and all at 9.43 Å", "energy_meV_per_magnetic_atom": -403}, {"order": "parallel spins", "energy_meV_per_magnetic_atom": 0}, {"order": "spins opposed in none of the Pu–Pu pairs at 5.26 Å and all at 9.43 Å", "energy_meV_per_magnetic_atom": 0.0}]}, "structure": {"cell": {"a": 5.26, "c": 9.411}, "sites": [["Cs", "1a", 0, 0, 0], ["Pu", "1b", 0, 0, 0.5], ["As", "2d", "1/3", "2/3", 0.2932], ["O", "2d", "1/3", "2/3", 0.12], ["O", "6g", 0.0546, 0.348, 0.3635]], "relaxed_in": "r²SCAN", "starting_structure": "a calculated one from the Alexandria database"}, "ground_state": {"method": "r²SCAN", "program": "dft", "energy_above_hull_meV_per_atom": 16}, "notes_on_the_results": {"notes": ["By their coarse meshes of k-points, the list's energies can be several meV off.", "This is the lowest state found from seven collinear starts. The list's distances and energies, per Pu, are from rougher runs with fewer k-points, on the structure relaxed from parallel spins. With the two compared states relaxed and with the full k-points, the best other state lies 1.1 meV per Pu higher. The list leaves out the state without moments, which lies at +1754. In the list, the states at 0 and 0.0 are metals.", "The list's differences are far larger than the final runs', so its states probably have other fillings of the orbitals, and those differences aren't couplings of the spins."]}}